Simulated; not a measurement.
{"property": "core-level binding energies and their shifts (XPS)", "surface": "bare Co(0001)", "species": "SiMe3Cl (chlorotrimethylsilane), after a reaction on the surface. It is split into C2H6Si (bonded to the surface's Co), CH3 (bonded to the surface's Co) and Cl (bonded to the surface's Co). Within the adsorbate 1 Si–C and 1 Si–Cl bonds opened.", "structure_from": "r²SCAN+rVV10 in our DFT code relaxed it, after a search with a learned potential. That search was for the whole adsorbate and met this product on the way, so other products may lie lower, and the barrier to it wasn't calculated. In that functional it lies at -1.54 eV from the clean slab and the free adsorbate.", "series": ["Core levels of the products of the adsorption of trimethylsilyl compounds, Me3SiX, on bare Co(0001), changing the group X", "Core levels of the products of the adsorption of the methylchlorosilanes on bare Co(0001), changing the number of Cl", "Core levels of the products of the adsorption of SiMe3Cl on the close-packed faces of bare metals, changing the metal", "Core levels of the products of the adsorption of SiMe3Cl on the metals, nitrides and oxides that meet in selective deposition, changing the surface"], "slab": "The slab was cut from the bulk crystal, with 4 atomic layers. The lowest 2 are held at the bulk's places. Here its cell has 64 Co, Si, 3 C, 9 H and Cl in all, on 0.84 nm², which makes 1.19 of the added species per nm².", "definition": "A binding energy is the energy that takes one electron out of that atom's core shell, with the other electrons relaxed and the nuclei held, as in the main line of an X-ray photoelectron spectrum (XPS). It counts from the Fermi level. For a shift from a gas, the clean face's work function is added. A shift is this line less the other, so that a positive one is a higher binding energy. Its initial-state part is the change in the depth of the shell's Kohn–Sham level without a hole, and its final-state part is the rest, which is negative where the hole is better screened. Satellites, multiplets and vibrations are left out.", "method": "Plane-wave PAW DFT in VASP 6.6.1, in r²SCAN, RPBE and PBEsol, all on that one structure, with a cutoff of 450 eV, real-space projectors, Gaussian smearing of 0.15 eV, a shifted 3×3 mesh, and the Coulomb kernel cut off across the vacuum. The PAW files are Co, Si_GW, C, H and Cl_GW. Each energy is the difference of two self-consistent total energies, with and without the hole (ΔSCF). The hole is spherical and has no spin, and the rest of the core is frozen. The runs are spin-polarised, with a free moment. The electron goes to the Fermi level. Our own classical correction, for a charge and its mirror image with the calculated dipole, takes out the repulsion of the hole's periodic images. Charges are Bader's, from critic2, and count the hole's own. They're only a rough guide to a shift, since a hole makes its atom's basin swell, and the border between two atoms of one element moves easily. So a species' gain of Bader electrons overstates what the hole draws from the slab, most of all where its atom is bonded to the surface. A bond here is a distance within about 0.4 Å of the sum of two covalent radii. For H that is 0.3 Å, so a line's fragment may be named without an H that bridges to the surface.", "scale": "The calculation gives only differences, so each functional is made to match one measured line of each element, which no shift depends on: Si 2p3/2 at 107.1 eV in SiH4 gas (our estimate from the 107.3 eV that Ozaki et al., 2016 give for Si 2p, which we take for the doublet's centre); Cl 2p3/2 at 207.39 eV in HCl gas (as given by Beach, 1985); C 1s at 290.84 eV in CH4 gas (as given by Wang and Chong, 2025); Co 2p3/2 at 778.06 eV from the Fermi level in CoTe₂ (as given by Shelke et al., 2025).", "known_errors": "Our lab check was on faces of metals, clean and with atoms or small molecules. r²SCAN missed 19 measured shifts of the substrate's own top atoms by 0.07 eV on average, or 20% of their mean size (RPBE by 0.06 eV and PBEsol by 0.06 eV), and by 0.1 at most, and had the right sign in 15 of the 15 of 0.2 eV or more. It missed 34 binding energies by 0.20 eV on average, or 0.05% (RPBE by 0.26 eV and PBEsol by 0.27 eV), and by 0.7 at most. In a change of those from one species or surface to another it missed by 0.29 eV, or 23% of the changes' mean size. That met our own marks. It had no case like this one, with such a species on this sort of substrate, so these values' errors may be larger. The scale of Co is set in a metallic crystal, and carries over to other materials less well. On such scales r²SCAN's binding energies of gases were off from measurements by -0.1 to +0.1 eV for Sn, -1.2 to -0.3 eV for Ti, -1.1 to -0.3 eV for Cr, +0.3 to +0.4 eV for Fe and +0.2 to +0.9 eV for Co (at most 0.3%), and no other element was tested. A distance between such a line and another element's has that error too, and shifts between like compounds should be surer. On the molecules by which we chose the PAW files, r²SCAN's shifts differed on average from those of all-electron PySCF, whose whole core relaxes, by 0.18 eV for Si (7%; 6 molecules; 0.11 eV in the final-state part alone), 0.09 eV for Cl (3%; 7 molecules; 0.03 eV in the final-state part alone), 0.05 eV for C (1%; 10 molecules; 0.03 eV in the final-state part alone) and 0.04 eV for Co (5%; 2 molecules; 0.17 eV in the final-state part alone). In tests on Al, Cu or Ru, a line moved by 0.02 eV on average and 0.07 at most with the holes twice as far apart, at the same coverage (6 holes, in PBEsol); by 0.01 eV on average and 0.02 at most with a finer k-mesh (6 holes, in PBEsol); by 0.04 eV on average and 0.14 at most with a cutoff of 600 eV and exact projectors (6 holes, in r²SCAN). At the top of a tall species the holes' distance moved one by 0.11 eV. No thicker slab of a metal was tested. No shift of a surface species from a free molecule was checked against measurements, and such a one also has the error of the face's vacuum level. The lines are for this coverage, and include the field of the species in the other cells. In three PBEsol tests outside metals, a quarter of the coverage moved a line by 0.14 to 0.37 eV, or 14 to 27% of the species' change to the vacuum level. A line also depends on its structure: bonds 0.02 Å shorter moved one molecule's Hf 4f by 0.22 eV.", "substrate": {"about": "Its own lines are of a hole in a supercell of 36 atoms of the bulk crystal, at the slab's calculated lattice. The scales' crystals have lattices of their own, so even a pure metal's line can differ a little from the one that sets its scale.", "binding_energy_eV": {"Co 2p3/2": {"r²SCAN": 778.42, "RPBE": 778.29, "PBEsol": 778.35}}, "clean_face's_work_function_eV": {"r²SCAN": 5.01, "RPBE": 4.78, "PBEsol": 5.1}, "work_function_with_the_species_in_r²SCAN_eV": 4.13}, "lines": [{"line": "Si 2p3/2", "atom": "Si1", "which_is": "Si in C2H6Si, bonded to 2 C, and to 3 Co of the surface", "atoms_like_it_with_itself": 1, "bond_lengths_ang": {"C": [1.89, 1.9], "surface Co": [2.26, 2.39, 2.5]}, "height_over_the_clean_face's_outermost_heavy_atom_ang": 1.9, "binding_energy_eV": {"r²SCAN": 99.16, "RPBE": 99.23, "PBEsol": 99.35}, "shifts": [{"from": "free SiMe3Cl's Si bonded to 3 C and Cl", "eV": {"r²SCAN": -2.74, "RPBE": -2.8, "PBEsol": -2.44}, "initial-state_part_in_r²SCAN_eV": 0.71, "final-state_part_in_r²SCAN_eV": -3.45}], "in_r²SCAN": {"bader_charge_without_and_with_the_hole_e": [1.54, 0.54], "species'_gain_of_bader_electrons_with_the_hole": 1.38, "correction_for_the_hole's_images_already_included_eV": 0.0}}, {"line": "Cl 2p3/2", "atom": "Cl2", "which_is": "Cl, bonded to 3 Co of the surface", "atoms_like_it_with_itself": 1, "bond_lengths_ang": {"surface Co": [2.3, 2.33, 2.42]}, "height_over_the_clean_face's_outermost_heavy_atom_ang": 1.9, "binding_energy_eV": {"r²SCAN": 198.74, "RPBE": 198.75, "PBEsol": 198.79}, "shifts": [{"from": "free SiMe3Cl's Cl bonded to Si", "eV": {"r²SCAN": -1.57, "RPBE": -1.73, "PBEsol": -1.43}, "initial-state_part_in_r²SCAN_eV": 1.66, "final-state_part_in_r²SCAN_eV": -3.23}], "in_r²SCAN": {"bader_charge_without_and_with_the_hole_e": [-0.57, -0.06], "species'_gain_of_bader_electrons_with_the_hole": 0.58, "correction_for_the_hole's_images_already_included_eV": -0.01}}, {"line": "C 1s", "atom": "C3", "which_is": "C in CH3, bonded to 3 H, and to 3 Co of the surface", "atoms_like_it_with_itself": 1, "bond_lengths_ang": {"H": [1.1, 1.11, 1.11], "surface Co": [2.15, 2.16, 2.17]}, "height_over_the_clean_face's_outermost_heavy_atom_ang": 1.7, "binding_energy_eV": {"r²SCAN": 283.83, "RPBE": 283.94, "PBEsol": 283.99}, "shifts": [{"from": "free SiMe3Cl's C bonded to 3 H and Si", "eV": {"r²SCAN": -1.3, "RPBE": -1.39, "PBEsol": -1.1}, "initial-state_part_in_r²SCAN_eV": 1.95, "final-state_part_in_r²SCAN_eV": -3.25}], "in_r²SCAN": {"bader_charge_without_and_with_the_hole_e": [-0.48, -1.24], "species'_gain_of_bader_electrons_with_the_hole": 0.68, "correction_for_the_hole's_images_already_included_eV": -0.01}}, {"line": "C 1s", "atom": "C4", "which_is": "C in C2H6Si, bonded to 3 H and Si", "atoms_like_it_with_itself": 2, "bond_lengths_ang": {"H": [1.09, 1.09, 1.09], "Si": [1.89]}, "height_over_the_clean_face's_outermost_heavy_atom_ang": 3.4, "binding_energy_eV": {"r²SCAN": 283.73, "RPBE": 283.77, "PBEsol": 283.78}, "shifts": [{"from": "free SiMe3Cl's C bonded to 3 H and Si", "eV": {"r²SCAN": -1.4, "RPBE": -1.56, "PBEsol": -1.31}, "initial-state_part_in_r²SCAN_eV": 0.89, "final-state_part_in_r²SCAN_eV": -2.29}], "in_r²SCAN": {"bader_charge_without_and_with_the_hole_e": [-0.74, -1.36], "species'_gain_of_bader_electrons_with_the_hole": 0.83, "range_of_the_like_atoms'_initial-state_shifts_from_this_one_eV": [0.0, 0.17], "correction_for_the_hole's_images_already_included_eV": -0.12}}, {"line": "Co 2p3/2", "atom": "Co5", "which_is": "surface Co bonded to 9 Co, and to C of the species", "atoms_like_it_with_itself": 3, "bond_lengths_ang": {"Co": "2.42 to 2.49", "species C": [2.16]}, "height_over_the_clean_face's_outermost_heavy_atom_ang": 0.0, "doubt": "The atom has a moment, so its measured line is split by the hole's spin, and this is only about the mean of those parts.", "binding_energy_eV": {"r²SCAN": 778.36, "RPBE": 778.16, "PBEsol": 778.21}, "shifts": [{"from": "the substrate's own line", "eV": {"r²SCAN": -0.05, "RPBE": -0.13, "PBEsol": -0.14}, "initial-state_part_in_r²SCAN_eV": -0.09, "final-state_part_in_r²SCAN_eV": 0.04}], "in_r²SCAN": {"bader_charge_without_and_with_the_hole_e": [0.12, -0.01], "moment_without_and_with_the_hole_muB": [1.81, 0.49], "correction_for_the_hole's_images_already_included_eV": 0.0}}, {"line": "Co 2p3/2", "atom": "Co6", "which_is": "surface Co bonded to 9 Co, and to Si of the species", "atoms_like_it_with_itself": 3, "bond_lengths_ang": {"Co": "2.40 to 2.50", "species Si": [2.26]}, "height_over_the_clean_face's_outermost_heavy_atom_ang": 0.0, "doubt": "The atom has a moment, so its measured line is split by the hole's spin, and this is only about the mean of those parts.", "binding_energy_eV": {"r²SCAN": 778.42, "RPBE": 778.24, "PBEsol": 778.27}, "shifts": [{"from": "the substrate's own line", "eV": {"r²SCAN": 0.0, "RPBE": -0.05, "PBEsol": -0.08}, "initial-state_part_in_r²SCAN_eV": -0.14, "final-state_part_in_r²SCAN_eV": 0.14}], "in_r²SCAN": {"bader_charge_without_and_with_the_hole_e": [-0.25, -0.29], "moment_without_and_with_the_hole_muB": [1.55, 0.34], "range_of_the_like_atoms'_initial-state_shifts_from_this_one_eV": [-0.03, 0.05], "correction_for_the_hole's_images_already_included_eV": 0.0}}, {"line": "Co 2p3/2", "atom": "Co7", "which_is": "surface Co bonded to 9 Co, and to Cl of the species", "atoms_like_it_with_itself": 3, "bond_lengths_ang": {"Co": "2.41 to 2.56", "species Cl": [2.33]}, "height_over_the_clean_face's_outermost_heavy_atom_ang": 0.1, "doubt": "The atom has a moment, so its measured line is split by the hole's spin, and this is only about the mean of those parts.", "binding_energy_eV": {"r²SCAN": 778.31, "RPBE": 778.11, "PBEsol": 778.16}, "shifts": [{"from": "the substrate's own line", "eV": {"r²SCAN": -0.1, "RPBE": -0.18, "PBEsol": -0.19}, "initial-state_part_in_r²SCAN_eV": -0.14, "final-state_part_in_r²SCAN_eV": 0.04}], "in_r²SCAN": {"bader_charge_without_and_with_the_hole_e": [0.12, 0.0], "moment_without_and_with_the_hole_muB": [1.85, 0.53], "range_of_the_like_atoms'_initial-state_shifts_from_this_one_eV": [-0.01, 0.04], "correction_for_the_hole's_images_already_included_eV": 0.0}}], "agreement_of_the_functionals": {"shifts_whose_sign_they_agree_on": 5, "shifts_whose_sign_they_disagree_on": 0, "other_shifts_within_0.1_eV_of_zero_in_one_or_more": 2, "their_mean_span": "0.21 eV, or 20% of the shifts' mean size"}, "clean_face's_top_atoms'_binding_energies_in_r²SCAN_eV": ["Co bonded to 9 Co, 0.0 Å deep: 778.28", "Co bonded to 12 Co, 1.9 Å deep: 778.47"], "structure": {"about": "In Å, with z along the outward normal. The atoms with lines are numbered, and the rest of the species and the slab's nearest atoms follow.", "cell_ang": [[9.853, 0.0, 0.0], [-4.927, 8.533, 0.0], [0.0, 0.0, 21.0]], "atoms": ["Si1 0.00 0.00 0.00", "Cl2 2.27 -3.12 -0.05", "C3 -5.22 1.31 -0.28", "C4 1.10 -0.40 1.47", "Co5 -5.19 2.74 -1.89", "Co6 0.99 0.62 -1.93", "Co7 0.93 -3.69 -1.88", "H 1.14 0.48 2.12", "H 0.66 -1.22 2.05", "H 2.11 -0.69 1.20", "C -1.46 0.80 0.93", "H -1.06 1.64 1.51", "H -2.27 1.20 0.31", "H -1.89 0.06 1.61", "H -4.36 0.77 0.17", "H -5.19 2.33 0.14", "H -6.13 0.83 0.14", "Co -6.43 0.60 -1.90", "Co -3.97 0.59 -1.91", "Co 3.50 -3.71 -1.90", "Co -0.28 -1.50 -1.84", "Co 2.22 1.31 -3.88", "Co 0.98 -0.84 -3.84", "Co -0.24 -2.95 -3.85", "Co -0.26 1.30 -3.87", "Co -1.47 -3.65 -1.96", "Co -6.41 3.45 -3.87", "Co 0.96 -5.08 -3.86", "Co -1.50 0.61 -1.90", "Co 2.21 -1.51 -1.85", "Co -5.18 1.31 -3.86", "Co 2.19 2.74 -1.97", "Co -0.23 2.72 -1.95", "Co 2.21 -2.96 -3.83", "Co 2.22 -5.81 -2.00", "Co -5.16 -1.55 -1.98", "Co -6.43 -0.82 -3.85", "Co 0.98 3.44 -3.88", "Co -1.48 -0.82 -3.85", "Co 2.21 -7.23 -3.86", "Co 3.44 -5.08 -3.88"]}, "run_times": ["the ground state of a slab in VASP, in PBEsol and then RPBE and then r²SCAN (78 atoms): 8,361 s on 16 vCPUs (AMD EPYC).", "a core hole of a slab in VASP, in PBEsol and then RPBE and then r²SCAN, 7 runs (78 atoms): 3,776 to 6,341 s each on 16 vCPUs (AMD EPYC, Intel Xeon)."]}